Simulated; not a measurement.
{"formula": "HfSiTe4", "space_group": "Cmc2_1", "property": "surface energy and band edges", "of": {"face": "(0 1 0)", "termination": "Te, with Te at 1.31 Å and Te at 1.69 Å beneath it as cut"}, "method": {"name": "r²SCAN+rVV10 on a slab, with HSE06 for the band edges that are marked so", "program": "dft", "known_error": "In our tests on ten faces, ionisation energies were on average 0.4 eV off in HSE06 and 0.8 in r²SCAN, and up to 1.1 and 1.7 too low (MgO), and seven faces' affinities 0.3 and 0.4 eV off on average, and up to 0.9 and 1.2; the surface energy is untested."}, "notes": ["Layers, chains or molecules can stay where the learned potential left them, with forces under the limit, so the outer atoms' moves are unsure.", "The cut breaks no bond between nearest neighbours.", "The slab is bare and stoichiometric. A learned potential (PET-OMat) chose its cut and starting positions, from which r²SCAN+rVV10 relaxed it, with its middle held. A reconstruction may have been missed.", "The values leave out spin–orbit coupling.", "The remaining notes are on the crystal's structure and ground state.", "Without spin–orbit coupling, a narrow gap in r²SCAN+rVV10 of a compound of Sb, Te, Hg or Tl can be too wide as well as too narrow."], "structure": {"cell": {"a": 3.967, "b": 16.056, "c": 10.93}, "sites": [["Hf", "4a", 0, 0.1551, 0], ["Si", "4a", 0, 0.2691, 0.1898], ["Te", "4a", 0, 0.1258, 0.7224], ["Te", "4a", 0, 0.2206, 0.4184], ["Te", "4a", 0, 0.3976, 0.6871], ["Te", "4a", 0, 0.4793, 0.4669]], "relaxed_in": "r²SCAN+rVV10", "starting_structure": "a calculated one from the Alexandria database", "slab": {"atoms": 36, "thickness_A": 24.1, "surface_cell": {"a": 3.97, "b": 10.93, "gamma": 90.0}}}, "values": {"surface_energy_J_per_m2": 0.19, "cleavage_energy_meV_per_A2": 24.1, "ionisation_energy_eV": 4.62, "electron_affinity_eV": 4.08, "ionisation_energy_hse06_eV": 4.77, "electron_affinity_hse06_eV": 3.92, "gap_at_face_eV": 0.54, "tensile_surface_stress_averaged_over_directions_N_per_m": 0.1, "outer_atoms_move_out_from_slab_middle_A": {"Te": -0.03}}, "ground_state": {"method": "r²SCAN+rVV10", "program": "dft", "energy_above_hull_meV_per_atom": 31, "magnetic_order": "none"}, "run_times": {"this_property": ["The learned potential PET-OMat, first guess at the structure, which DFT may not use (12 atoms): 6 s on 4 vCPUs (AMD EPYC).", "The learned potential PET-OMat, screening and relaxations of candidate slabs, 2 runs (at most 128 atoms): 81 s (1 face) and 3.1 min (14 faces) on 16 vCPUs (Intel Xeon).", "r²SCAN+rVV10 relaxation in a fixed cell, 2 runs (18 k-points, cell with vacuum): 25 s (24 atoms, 5 steps) and 84 s (36 atoms, 4 steps) on 16 vCPUs (Intel Xeon).", "r²SCAN+rVV10 single point, 5 runs: from 53 s (36 atoms, 24 k-points, cell with vacuum) to 8.7 min (60 atoms, 42 k-points, cell with vacuum) on 16 vCPUs (Intel Xeon), summing to 18 min.", "r²SCAN+rVV10 single point, 3 runs: from 61 s (12 atoms, 120 k-points) to 2.1 min (12 atoms, 144 k-points) on 4 vCPUs (Intel Xeon), summing to 4.3 min.", "r²SCAN+rVV10 single point with band energies (36 atoms, 24 k-points, bands at 21 k-points, cell with vacuum): 49 s on 16 vCPUs (AMD EPYC).", "r²SCAN+rVV10 single point with band energies (12 atoms, 81 k-points, bands at 1 k-point): 42 s on 4 vCPUs (Intel Xeon).", "HSE06 single point with band energies (12 atoms, 81 k-points, bands at 4 k-points): 85 s on 16 vCPUs (AMD EPYC).", "HSE06 single point (24 atoms, 10 k-points, cell with vacuum): 2.4 min on 16 vCPUs (Intel Xeon).", "Together these used 8.1 vCPU-hours.", "These runs were for 2 cuts of its faces together."]}}